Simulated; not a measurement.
{"formula": "Cu2MnSnS4", "space_group": "I-42m", "property": "orbital make-up of the electronic states", "method": {"name": "r²SCAN, with Löwdin's projections of the states", "program": "our DFT code", "known_error": "In our tests on 61 crystals, our DFT code and VASP agreed within 0.05 eV on a centre and 1 point on a share nine times in ten, but another choice of orbitals often changes a share by 10 to 60% of itself, and typically moves a centre by 0.1 eV, or by 0.3 for an early metal's d and 0.7 for a metal's p."}, "notes": ["Our DFT code projects the states on free atoms' orbitals, made orthogonal by Löwdin's method, and our own script averages over energy, so counts and shares are approximate.", "A shell's centre is the mean energy of the middle 80% of its filled states, over all its element's atoms, and its marks are the means around their 10% and 90% points. Its count includes its share of the bonds, so a formally empty shell has one too.", "Energies are from the valence-band top, and states are counted down to −12 eV, or −17 for Sn 5s, Sn 5p and S 3p. A shell may have gaps between its marks, so its centre is a mean and needn't be a level. Weight in a distant band can pull a mark far out, and the centre too.", "The shares of the highest filled and the lowest empty state are means over any states that are degenerate with them. Those within 0.3 eV can differ, since a flatter band nearby can outweigh that state.", "The rest of the states lies in shells that aren't named, such as most elements' outer s, or in no orbital, as between the atoms. Most metals' empty p shells aren't projected on, so their neighbours' counts and shares take in part of that weight.", "These states are calculated without spin–orbit coupling, which would split Sn 5p.", "The remaining notes are on the crystal's structure and ground state.", "r²SCAN can choose the wrong magnetic order, or give one to a crystal that really has none."], "caution": "The crystal's structure or ground state is in some doubt; see the notes after the results.", "values": {"filled_shells": {"Cu 3d": {"electrons_per_atom": 9.7, "centre_eV": -1.83, "lower_mark_eV": -4.0, "upper_mark_eV": -0.7}, "Mn 3d": {"electrons_per_atom": 5.3, "centre_eV": -3.2, "lower_mark_eV": -4.8, "upper_mark_eV": -1.5}, "Sn 5s": {"electrons_per_atom": 1.2, "centre_eV": -9.14, "lower_mark_eV": -14.6, "upper_mark_eV": -4.6}, "Sn 5p": {"electrons_per_atom": 2.0, "centre_eV": null, "lower_mark_eV": null, "upper_mark_eV": -2.1}, "S 3p": {"electrons_per_atom": 4.8, "centre_eV": -4.1, "lower_mark_eV": -6.1, "upper_mark_eV": -1.0}}, "shares_within_0.3_eV_of_the_valence_band_top_percent": {"Cu 3d": 45, "S 3p": 42, "Mn 3d": 8, "Sn 5p": 1, "the rest": 3}, "shares_within_0.3_eV_of_the_conduction_band_bottom_percent": {"S 3p": 32, "Sn 5s": 22, "Mn 3d": 14, "Cu 3d": 5, "the rest": 27}, "shares_of_the_highest_filled_state_percent": {"S 3p": 45, "Cu 3d": 41, "Mn 3d": 9, "Sn 5p": 1, "the rest": 3}, "shares_of_the_lowest_empty_state_percent": {"S 3p": 26, "Sn 5s": 23, "Mn 3d": 9, "Cu 3d": 2, "the rest": 39}}, "structure": {"cell": {"a": 5.484, "c": 10.808}, "sites": [["Cu", "4d", 0, 0.5, 0.25], ["Mn", "2a", 0, 0, 0], ["Sn", "2b", 0, 0, 0.5], ["S", "8i", 0.2481, 0.2481, 0.1349]], "relaxed_in": "r²SCAN", "starting_structure": "a calculated one from the Materials Project"}, "ground_state": {"method": "r²SCAN", "program": "our DFT code", "energy_above_hull_meV_per_atom": 7, "magnetic_order": "antiferromagnetic"}, "notes_on_the_results": {"notes": ["Part of Sn 5p lies far down, among the s bands, which pull its lower mark down to −13.9 eV, and can pull its centre too, which comes out at −6.66 eV, so neither is given as a value.", "The remaining notes are on the crystal's structure and ground state.", "Without a U, the gap in r²SCAN of a compound with moments on an open d shell can be several times too narrow."]}, "run_times": {"this_property": ["Our DFT code, r²SCAN single point with density of states (16 atoms, 6×6×6 k-mesh, 12×12×12 k-mesh for the density of states, spin-polarised): 18 min on 16 vCPUs (AMD EPYC)."]}}